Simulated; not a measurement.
{"formula": "MnGa4", "space_group": "Im-3m", "property": "sound speeds, the Debye temperature, and rough estimates of the thermal conductivity", "method": {"name": "Christoffel's equation for sound, starting from the crystal as relaxed in revTPSS", "program": "VASP 6.6.1", "in_general": "The elastic constants, from strained cells in the ground state's own method, give the speeds and the Debye temperature. Cahill's model gives the conductivity of a glass, and Slack's formula a rough one for the crystal, with no scattering calculated and the anharmonicity guessed from Poisson's ratio. In our test on 51 measured crystals, with r²SCAN's elastic constants, Slack's was typically off by a factor of 2.6, either way. The ground state's own program gives the stresses. Our own scripts fit the elastic constants to them, and apply the published formulas."}, "values": {"longitudinal_sound_speed_of_a_polycrystal_in_km/s": null, "shear_sound_speed_of_a_polycrystal_in_km/s": null, "Debye_mean_of_the_sound_speeds_in_km/s": null, "highest_sound_speed_in_any_direction_in_km/s": null, "lowest_sound_speed_in_any_direction_in_km/s": null, "acoustic_impedance_of_a_polycrystal_in_MRayl": null, "Debye_temperature_from_the_elastic_constants_in_K": null, "least_lattice_thermal_conductivity_at_300_K_by_Cahill's_model_in_W/(m_K)": null, "lattice_thermal_conductivity_at_300_K_by_Slack's_formula_in_W/(m_K)": null}, "structure": {"cell": {"a": 5.526}, "sites": [["Mn", "2a", 0, 0, 0], ["Ga", "8c", 0.25, 0.25, 0.25]], "relaxed_in": "revTPSS", "starting_structure": "a calculated one from the Materials Project"}, "notes_on_the_results": {"notes": ["Sound, from the elastic constants by VASP's revTPSS: not settled. A strained cell lies 2.0 meV per atom lower than it would if its stress were linear in the strain, so the stresses give no reliable elastic constants. That can happen where a strain lets an open shell's orbitals or spins settle into another state, or where the crystal is near an instability."]}, "run_times": {"this_calculation": ["The learned potential PET-OMat, finite-difference Hessian to precondition DFT's relaxation, 3 runs (10 atoms): 1 s each on 4 vCPUs (AMD EPYC), summing to 3 s.", "VASP, revTPSS relaxation in a fixed cell for the elastic constants, 2 runs (10 atoms, 11×11×11 k-mesh, spin-polarised, 1 step): 18 min each on 32 vCPUs (AMD EPYC).", "VASP, revTPSS relaxation in a fixed cell for the elastic constants (10 atoms, 11×11×11 k-mesh, spin-polarised, 1 step): 7.2 min on 16 vCPUs (AMD EPYC).", "Together these used 21 vCPU-hours."]}}